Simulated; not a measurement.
{"formula": "Ni3GeS", "space_group": "Pmc2_1", "property": "Bader charges", "method": {"name": "r²SCAN, with Bader's analysis of the density", "program": "our DFT code", "known_error": "In our tests on over 100 crystals, our DFT code's and VASP's mean charges of an element differed by 0.01 e in the median, and by about 0.3 e at most, in perchlorates, where our DFT code's match a calculation with all the electrons."}, "notes": ["A Bader charge is not an oxidation state: in a salt it's usually smaller, and in an alloy it also counts how the atoms share the space.", "Our own script averages the atoms' charges, and gives any maximum of the density on a bond between two like atoms of a non-metal or metalloid to those atoms.", "Electrons between the atoms, as in an electride, count as an atom's unless the density has a maximum there."], "values": {"mean_charges_e": {"Ni": 0.15, "Ge": 0.15, "S": -0.61}, "mean_basin_volumes_Å3": {"Ni": 11.5, "Ge": 15.1, "S": 17.8}}, "structure": {"cell": {"a": 3.631, "b": 6.488, "c": 5.724}, "sites": [["Ni", "2a", 0, 0.0827, 0], ["Ni", "2a", 0, 0.3161, 0.415], ["Ni", "2b", 0.5, 0.2013, 0.6889], ["Ge", "2b", 0.5, 0.1466, 0.268], ["S", "2a", 0, 0.3688, 0.7887]], "relaxed_in": "r²SCAN", "starting_structure": "a calculated one from the Alexandria database"}, "ground_state": {"method": "r²SCAN", "program": "our DFT code", "energy_above_hull_meV_per_atom": 40, "magnetic_order": "none"}, "run_times": {"this_property": ["Our DFT code, r²SCAN single point with Bader charges (10 atoms, 660 k-points): 79 s on 4 vCPUs (AMD EPYC)."]}}